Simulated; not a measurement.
{"material": "amorphous SiO₂/largely crystalline HfO₂ with an oxide layer of 75% Sc and 25% Ge", "family": "dipole layers between amorphous silica and largely crystalline hafnia", "design": {"dopant": "Ge", "codopant": "Sc", "share": 75}, "added_cations_1e14_per_cm2": {"Ge": 1.81, "Sc": 5.44}, "method": "Learned potentials made this structure. NEP89 quenched the two films, and PET-MAD relaxed them, and then, with every mass set to 25 u, melted the middle of the stack at 5000 K, held it at 3200 K for 4.5 ps, cooled it to 1400 K in 9 ps and then to 100 K, and relaxed it. r²SCAN at 500 eV (PAW, Γ point, dipole correction) then relaxed it for up to 12 steps, towards 0.12 eV/Å. Atoms tagged 0 stayed where the potentials put them, and those tagged 2 moved as one body. The undoped stacks' and crystalline oxides' values were calculated beforehand in the DFT code, with the same PAW files. A threshold shift is the vacuum step of a blank, which is the same stack with a layer of HfO₂, less this stack's.", "check_against_measurements": "This method missed its check: for six elements, differences between mean shifts were 0.32 V off, where 0.25 was allowed and predicting no change gives 0.44. That supports a large change's direction, and not its size. The other quantities are unchecked. No measured shift was compared for Ge. Measured with Sc alone, in other stacks: −0.05 V for a whole film of its oxide, with fixed charge taken out (Adachi et al., ECS Transactions 11(4), 157, 2007).", "limits": "There is no silicon channel, gate metal or fixed charge, and the layer was put at the interface by hand. The potentials have no explicit long-range electrostatics. PET-MAD's energies favour large dipoles more than r²SCAN's do, so it probably exaggerates differences between layers. The slab's free faces can set its gap. The melt's height is fixed by an assumed volume for each oxide, which the added thickness mostly repeats.", "note": "This is one small glass. Its step scatters from glass to glass by 0.6 to 1.2 V, depending on the layer, so only the mean of many is a prediction. A state's shares are as the DFT code divides it among the atoms, and another division would give other shares.", "zero_of_the_shifts": "The blank only adds HfO₂ to HfO₂, which should shift nothing, yet its vacuum step lies 0.26 ± 0.05 V from that of the stack with no layer, for an unknown cause. So the zero of these shifts is unsure by about that much, and those from the blank were mostly more negative than the measured ones. This layer's mean shift is negative from the blank and positive from the stack with no layer, so the calculation doesn't show which way it moves a threshold.", "threshold_shift_of_all_cells_V": {"mean": -0.05, "standard_error": 0.074, "cells": 128, "mean_from_the_stack_with_no_layer": 0.215}, "r2SCAN": {"vacuum_step_hafnia_less_silica_eV": -2.094, "slab_gap_eV": 3.699, "highest_filled_state_shares": {"Si": 0.03, "O": 0.95, "Hf": 0.0, "Sc": 0.02, "Ge": 0.0}, "lowest_empty_state_shares": {"Si": 0.0, "O": 0.39, "Hf": 0.48, "Sc": 0.12, "Ge": 0.01}, "threshold_shift_V": 0.177, "largest_force_left_eV_per_angstrom": 0.079, "dopants": {"Ge": {"effective_coordination_number": 3.94, "oxygen_bond_angstrom": 1.755, "share_of_its_oxygens_on_Si": 0.12, "share_of_its_oxygens_on_Hf": 0.5}, "Sc": {"effective_coordination_number": 4.85, "oxygen_bond_angstrom": 2.064, "share_of_its_oxygens_on_Si": 0.37, "share_of_its_oxygens_on_Hf": 0.59}}, "Si_O_Si_bridges": 42, "oxygens_on_one_Si": 12, "O_O_bonds": 0}, "structure_from_the_learned_potentials": {"cell_angstrom": [10.5, 10.5, 28.0], "elements": "Si Si O O Si O Si O O O O O Si O O O Si O O O O Si O O Si O O O O O Si O O O O O O Si O O Si O O O Si O O O O O O Si O Si O O O Si O Si Si O Si Si Si Si Si O Si O Si O O O O Hf O Hf O O Hf O O Hf Hf Hf O Hf Hf O Hf O O O O O O O O Hf Hf O O O Hf Hf O Hf O O O O O Hf O O Hf Hf O O O Hf O O O O O Hf O O O Hf Hf O O O O Hf Hf Hf O O O O Sc O Sc O O O O Ge O O Sc Sc O Ge O Sc O O O O Sc", "tags": "111011001010100101001111001110011000111011100111001000000111101000000110222122221111121121111222212122212212221121122211112111211122212211212121111111111111111111111", "positions_angstrom": [[10.246, 7.78, 11.149], [9.954, 3.913, 10.861], [9.407, 7.702, 9.755], [8.092, 8.083, 7.489], [0.231, 2.955, 8.807], [5.57, 8.399, 12.218], [3.524, 4.917, 7.515], [3.116, 3.634, 6.57], [0.608, 9.19, 11.181], [4.098, 6.416, 5.023], [4.087, 3.158, 11.068], [0.769, 2.7, 5.594], [10.342, 4.532, 13.89], [2.774, 8.664, 5.993], [2.64, 6.227, 7.156], [7.555, 1.462, 9.58], [5.498, 5.743, 5.655], [0.432, 4.405, 9.592], [1.29, 6.825, 5.067], [4.812, 10.078, 5.587], [2.987, 8.678, 10.395], [4.43, 4.62, 10.411], [0.074, 3.864, 12.385], [3.545, 0.605, 10.3], [6.309, 0.128, 5.781], [5.06, 5.32, 7.162], [5.4, 9.083, 9.645], [3.937, 5.704, 11.455], [3.494, 4.648, 9.08], [6.863, 2.955, 7.224], [2.055, 2.389, 6.55], [5.155, 2.061, 8.934], [0.782, 6.535, 11.069], [10.346, 6.828, 7.408], [1.585, 2.335, 8.108], [8.13, 5.674, 8.502], [8.796, 4.845, 14.174], [7.305, 0.806, 11.086], [5.76, 1.174, 11.417], [6.619, 6.899, 5.599], [7.68, 1.165, 14.098], [10.004, 2.37, 10.185], [6.989, 7.03, 10.496], [3.594, 10.123, 8.022], [2.75, 7.057, 5.762], [8.525, 4.711, 10.881], [6.021, 4.683, 10.015], [7.518, 9.692, 10.988], [6.418, 1.572, 5.022], [9.166, 7.465, 5.167], [8.012, 1.349, 12.492], [3.431, 10.082, 6.416], [10.021, 4.987, 5.657], [7.791, 7.989, 5.882], [2.642, 0.963, 6.052], [6.151, 4.342, 5.048], [6.517, 0.387, 7.366], [2.129, 9.067, 11.715], [9.57, 7.826, 12.641], [3.906, 9.707, 9.548], [4.617, 1.78, 10.45], [9.66, 3.036, 7.577], [7.398, 5.53, 9.985], [9.029, 7.041, 8.328], [10.364, 6.546, 5.797], [6.956, 3.012, 5.591], [6.589, 1.735, 8.252], [8.534, 3.008, 5.195], [9.867, 3.431, 6.002], [9.006, 0.7, 14.956], [6.381, 8.507, 10.836], [7.341, 9.453, 5.329], [5.896, 7.376, 22.972], [8.288, 9.125, 20.965], [3.088, 0.375, 22.919], [3.163, 2.001, 18.743], [5.567, 2.126, 21.161], [9.705, 0.372, 21.45], [5.895, 0.376, 22.972], [3.039, 9.126, 20.962], [0.286, 7.207, 17.395], [6.646, 1.529, 17.662], [3.027, 0.314, 17.166], [10.398, 3.741, 17.226], [6.405, 3.263, 16.615], [7.04, 9.125, 22.549], [3.705, 3.917, 19.252], [8.231, 2.134, 18.761], [4.454, 7.376, 21.445], [3.921, 5.918, 17.133], [3.233, 9.264, 18.82], [1.67, 7.215, 15.838], [1.24, 9.944, 15.222], [5.567, 5.625, 21.16], [3.038, 2.127, 20.963], [0.646, 0.372, 22.975], [3.038, 5.629, 20.963], [1.211, 5.305, 17.908], [8.336, 3.876, 22.924], [8.014, 5.386, 18.814], [1.792, 5.623, 22.55], [5.895, 3.877, 22.974], [0.316, 9.124, 21.162], [4.755, 9.004, 17.426], [7.041, 5.625, 22.55], [1.791, 2.123, 22.55], [10.055, 9.284, 17.426], [7.04, 2.124, 22.55], [0.646, 3.874, 22.978], [3.087, 3.875, 22.918], [7.403, 9.618, 17.3], [4.262, 7.342, 19.329], [8.288, 2.126, 20.966], [5.611, 7.229, 17.097], [4.257, 10.206, 14.831], [3.088, 7.376, 22.921], [9.704, 7.373, 21.45], [4.455, 3.876, 21.446], [6.933, 7.803, 15.453], [6.809, 3.86, 18.908], [8.386, 3.438, 16.971], [2.912, 5.792, 18.898], [0.316, 5.623, 21.163], [9.516, 3.891, 19.272], [4.399, 2.556, 16.83], [9.62, 7.344, 19.248], [0.315, 2.124, 21.165], [0.884, 0.412, 17.209], [1.72, 2.607, 17.375], [4.382, 0.47, 19.337], [0.648, 7.373, 22.975], [1.792, 9.122, 22.549], [9.704, 3.873, 21.451], [2.528, 10.362, 12.597], [8.337, 7.376, 22.925], [8.337, 0.374, 22.923], [8.982, 0.338, 19.42], [8.447, 8.994, 18.869], [4.455, 0.377, 21.447], [8.386, 9.397, 15.658], [5.566, 9.126, 21.159], [6.894, 10.203, 14.385], [8.288, 5.627, 20.965], [7.083, 7.228, 18.539], [5.477, 8.742, 14.067], [1.643, 0.299, 19.062], [2.722, 3.223, 15.625], [2.536, 1.85, 14.413], [6.788, 2.315, 14.854], [2.249, 7.878, 12.875], [0.467, 3.761, 15.234], [3.153, 6.347, 15.538], [3.132, 4.908, 14.601], [9.946, 1.739, 17.589], [0.497, 7.854, 14.06], [5.018, 0.381, 16.689], [1.869, 7.767, 18.529], [2.611, 0.138, 14.321], [9.567, 7.697, 15.535], [2.166, 5.922, 12.225], [6.56, 5.367, 16.561], [4.505, 7.346, 15.16], [0.74, 5.875, 13.782], [9.324, 5.722, 17.166], [8.155, 6.1, 15.475]]}, "structure_after_r2SCAN": {"cell_angstrom": [10.5, 10.5, 28.0], "elements": "Si Si O O Si O Si O O O O O Si O O O Si O O O O Si O O Si O O O O O Si O O O O O O Si O O Si O O O Si O O O O O O Si O Si O O O Si O Si Si O Si Si Si Si Si O Si O Si O O O O Hf O Hf O O Hf O O Hf Hf Hf O Hf Hf O Hf O O O O O O O O Hf Hf O O O Hf Hf O Hf O O O O O Hf O O Hf Hf O O O Hf O O O O O Hf O O O Hf Hf O O O O Hf Hf Hf O O O O Sc O Sc O O O O Ge O O Sc Sc O Ge O Sc O O O O Sc", "tags": "111011001010100101001111001110011000111011100111001000000111101000000110222122221111121121111222212122212212221121122211112111211122212211212121111111111111111111111", "positions_angstrom": [[10.166, 7.717, 11.132], [9.941, 3.941, 10.761], [9.464, 7.811, 9.686], [8.092, 8.083, 7.489], [0.239, 2.953, 8.775], [5.532, 8.353, 12.058], [3.524, 4.917, 7.515], [3.116, 3.634, 6.57], [0.672, 9.014, 11.574], [4.098, 6.416, 5.023], [4.085, 3.107, 11.071], [0.769, 2.7, 5.594], [10.172, 4.568, 13.716], [2.774, 8.664, 5.993], [2.64, 6.227, 7.156], [7.593, 1.494, 9.529], [5.498, 5.743, 5.655], [0.408, 4.434, 9.501], [1.29, 6.825, 5.067], [4.812, 10.078, 5.587], [2.939, 8.597, 10.306], [4.388, 4.579, 10.408], [0.135, 3.937, 12.252], [3.548, 0.55, 10.32], [6.309, 0.128, 5.781], [5.06, 5.32, 7.162], [5.395, 9.07, 9.56], [3.818, 5.64, 11.43], [3.475, 4.59, 9.066], [6.863, 2.955, 7.224], [2.055, 2.389, 6.55], [5.153, 2.036, 8.938], [0.681, 6.474, 11.058], [10.346, 6.828, 7.408], [1.585, 2.335, 8.108], [8.13, 5.674, 8.502], [8.603, 4.766, 13.924], [7.336, 0.814, 11.0], [5.789, 1.134, 11.376], [6.619, 6.899, 5.599], [7.638, 1.262, 13.892], [10.031, 2.38, 10.157], [7.029, 7.044, 10.41], [3.594, 10.123, 8.022], [2.75, 7.057, 5.762], [8.499, 4.695, 10.843], [5.983, 4.692, 10.034], [7.531, 9.698, 10.903], [6.418, 1.572, 5.022], [9.166, 7.465, 5.167], [8.093, 1.448, 12.321], [3.431, 10.082, 6.416], [10.021, 4.987, 5.657], [7.791, 7.989, 5.882], [2.642, 0.963, 6.052], [6.151, 4.342, 5.048], [6.517, 0.387, 7.366], [2.286, 8.801, 11.766], [9.29, 7.74, 12.498], [3.888, 9.669, 9.528], [4.615, 1.733, 10.442], [9.66, 3.036, 7.577], [7.367, 5.516, 9.956], [9.029, 7.041, 8.328], [10.364, 6.546, 5.797], [6.956, 3.012, 5.591], [6.589, 1.735, 8.252], [8.534, 3.008, 5.195], [9.867, 3.431, 6.002], [8.909, 0.793, 14.831], [6.4, 8.511, 10.729], [7.341, 9.453, 5.329], [5.661, 7.433, 22.617], [8.053, 9.182, 20.61], [2.853, 0.432, 22.565], [2.942, 2.069, 18.4], [5.332, 2.183, 20.806], [9.47, 0.429, 21.095], [5.66, 0.433, 22.618], [2.804, 9.184, 20.608], [0.081, 7.264, 17.062], [6.482, 1.619, 17.369], [2.796, 0.369, 16.848], [10.207, 3.812, 16.936], [6.212, 3.349, 16.315], [6.804, 9.182, 22.195], [3.492, 3.974, 18.918], [8.053, 2.207, 18.456], [4.219, 7.433, 21.091], [3.715, 5.958, 16.752], [2.959, 9.3, 18.483], [1.534, 7.36, 15.582], [1.134, 10.013, 14.931], [5.332, 5.682, 20.805], [2.803, 2.184, 20.608], [0.411, 0.429, 22.621], [2.803, 5.686, 20.608], [1.01, 5.363, 17.56], [8.101, 3.934, 22.569], [7.795, 5.442, 18.403], [1.556, 5.68, 22.196], [5.66, 3.934, 22.619], [0.081, 9.181, 20.808], [4.51, 9.01, 17.161], [6.806, 5.682, 22.196], [1.556, 2.18, 22.196], [9.817, 9.368, 17.109], [6.805, 2.182, 22.196], [0.411, 3.931, 22.624], [2.852, 3.932, 22.564], [7.127, 9.71, 17.0], [4.041, 7.371, 18.994], [8.053, 2.184, 20.611], [5.412, 7.28, 16.768], [4.301, 10.427, 14.781], [2.853, 7.433, 22.567], [9.468, 7.43, 21.096], [4.22, 3.934, 21.091], [6.761, 7.908, 15.164], [6.571, 3.942, 18.565], [8.189, 3.523, 16.714], [2.718, 5.844, 18.535], [0.081, 5.681, 20.809], [9.306, 3.989, 18.953], [4.212, 2.626, 16.558], [9.397, 7.398, 18.891], [0.08, 2.181, 20.811], [0.666, 0.489, 16.877], [1.53, 2.659, 17.045], [4.191, 0.527, 18.954], [0.412, 7.43, 22.62], [1.557, 9.179, 22.195], [9.469, 3.93, 21.096], [2.913, 10.013, 12.632], [8.102, 7.433, 22.57], [8.102, 0.431, 22.568], [8.751, 0.39, 19.087], [8.214, 9.047, 18.535], [4.22, 0.434, 21.093], [8.218, 9.47, 15.398], [5.331, 9.183, 20.805], [6.881, 10.276, 14.015], [8.053, 5.685, 20.611], [6.88, 7.297, 18.22], [5.333, 8.922, 13.832], [1.41, 0.338, 18.737], [2.552, 3.276, 15.314], [2.419, 1.889, 14.083], [6.696, 2.396, 14.588], [2.333, 7.578, 12.87], [0.321, 3.731, 14.981], [2.97, 6.483, 15.147], [2.9, 4.994, 14.26], [9.772, 1.833, 17.348], [0.374, 7.97, 13.771], [4.927, 0.414, 16.671], [1.634, 7.798, 18.25], [2.63, 0.186, 14.24], [9.412, 7.797, 15.233], [2.022, 5.651, 12.197], [6.437, 5.455, 16.249], [4.364, 7.449, 14.859], [0.474, 5.954, 13.722], [9.139, 5.786, 16.766], [7.994, 6.214, 15.055]]}, "run_times": ["melt and quench of 2 cells with the learned potential PET-MAD, 64 runs (165 atoms): 1,991 to 5,880 s each on 4 vCPUs (AMD EPYC, Intel Xeon).", "r²SCAN relaxation, 128 runs (165 atoms): 129 to 1,307 s each on 16 vCPUs (AMD EPYC, Intel Xeon).", "HSE06 single point, 4 runs (165 atoms): 437 to 1,139 s each on 16 vCPUs (AMD EPYC, Intel Xeon)."]}